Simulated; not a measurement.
{"formula": "TaCrGaC", "space_group": "P-3m1", "property": "magnetic ground state among collinear orders", "method": {"name": "r²SCAN", "program": "dft", "known_error": "On metals of V to Ni other than oxides and halides in our tests, it told rightly whether a magnet has a net moment or is an antiferromagnet in 82 of 96, made strong magnets' net moments 14% too large on average, and gave moments to 13 of 22 that have no magnetic order. Its competing phases and elements may have used any of our builds. Put on one zero, their energies agreed within 0.13 meV per atom in nine of ten, but about one magnetic run in fifty ended in another state."}, "notes": ["The moments are spins alone, and a site's is that within a sphere whose radius is about 0.4 of its atom's shortest bond.", "The values with spin–orbit coupling rest on a further run, with no atom moved and the spins started along c. All the others leave it out.", "r²SCAN puts the magnetic metals Cr, Fe and Co too low in energy beside many of their compounds, so one that has been made can seem unstable, most of all where that element is among its competing phases.", "Plain r²SCAN's moments in the antiferromagnetic metals that we tested were about right where the measured ones are large, but 1 to 2 μB too high where those are about 2 μB or less. Plain r²SCAN also gives moments, small or large, to many metals that have no magnetic order."], "caution": "Some of these results are doubtful; see the notes after them.", "structure": {"cell": {"a": 3.061, "c": 13.09}, "sites": [["Ta", "2d", "1/3", "2/3", 0.0956], ["Cr", "2d", "1/3", "2/3", 0.424], ["Ga", "2d", "1/3", "2/3", 0.7354], ["C", "1a", 0, 0, 0], ["C", "1b", 0, 0, 0.5]], "relaxed_in": "r²SCAN", "starting_structure": "a calculated one from the Open Quantum Materials Database"}, "values": {"magnetic_order": "antiferromagnetic", "kind_of_order_is_decided_in_this_method": true, "net_moment_μB_per_formula_unit": 0.0, "site_moments_μB": {"Cr": [2.1, -2.1], "Ga": [0.04, -0.04]}, "with_spin_orbit": {"sizes_of_spin_moments_μB": {"Cr": 2.1}}, "without_it_on_the_same_k_points": {"sizes_of_spin_moments_μB": {"Cr": 2.1}}, "list_of_orders": [{"order": "the ground state's order (spins opposed in all of the Cr–Cr pairs at 2.60 Å, all at 4.00 Å and all at 11.20 Å)", "energy_meV_per_magnetic_atom": -165}, {"order": "spins opposed in all of the Cr–Cr pairs at 2.60 Å, all at 4.00 Å and none at 11.20 Å", "energy_meV_per_magnetic_atom": -160}, {"order": "spins opposed in 2/3 of the Cr–Cr pairs at 2.60 Å, 1/3 at 4.00 Å and 1/3 at 11.20 Å (1.6 μB on Cr)", "energy_meV_per_magnetic_atom": -7.2}, {"order": "spins opposed in 2/3 of the Cr–Cr pairs at 2.60 Å, none at 4.00 Å and 2/3 at 11.20 Å (1.4 μB on Cr)", "energy_meV_per_magnetic_atom": -3.7}, {"order": "parallel spins (1.4 μB on Cr)", "energy_meV_per_magnetic_atom": 0}]}, "ground_state": {"method": "r²SCAN", "program": "dft", "energy_above_hull_meV_per_atom": 81}, "notes_on_the_results": {"notes": ["By their coarse meshes of k-points, the list's energies can be several meV off.", "Spins are opposed in all of the Cr–Cr pairs at 2.66 Å and in none at 3.06 Å. The spins form alternating (001) layers, 2.0 to 11.1 Å apart.", "This is the lowest state found from 16 collinear starts. The list's distances and energies, per Cr, are from rougher runs with fewer k-points, on the structure relaxed from parallel spins. With the two compared states relaxed and with the full k-points, this state lies 176 meV per Cr below parallel spins. The list leaves out further states, from +0.1 up."]}}